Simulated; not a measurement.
{"formula": "Tl9SmTe6", "space_group": "I4/m", "property": "pair of antisites", "of": {"defect": "Sm and Tl on each other's sites", "charge": 0}, "method": {"name": "r²SCAN+rVV10 supercell, relaxed in a fixed cell", "program": "our DFT code", "known_error": "It wasn't checked against measurement; in our tests larger cells changed it by up to 0.52 eV, and may change it by more where the two atoms aren't neighbours or leave their sites."}, "notes": ["Two nearby atoms of unlike elements, from among Sm, Te and Tl, were exchanged in a supercell of 64 atoms that repeats every 12.6 Å, and all atoms were relaxed in the fixed cell.", "Only the neutral defect was calculated, though in a crystal with a gap a charged one may cost less.", "An element's sites are numbered in the order in which the structure lists them.", "The values leave out spin–orbit coupling.", "The remaining notes are on the crystal's structure and ground state.", "Sm is calculated as trivalent, with its 4f electrons held in the core, so their moment and levels are left out. Its PAW file is pslibrary's, regenerated with an added f projector that was set by agreement with VASP.", "Sm's empty 4f level may really lie below the conduction band, and narrow the gap.", "Without spin–orbit coupling, a narrow gap in r²SCAN+rVV10 of a compound of Sb, Te, Hg or Tl can be too wide as well as too narrow.", "With spin–orbit coupling a gap in r²SCAN+rVV10 is usually too narrow, so it needn't be nearer the real one than the gap without.", "The ground state's values with spin–orbit coupling are our DFT code's without it, plus the changes that VASP finds in r²SCAN, since our DFT code can't add it with our PAW files that hold 4f electrons in the core."], "caution": "The crystal's structure or ground state is in some doubt; see the notes after the results.", "structure": {"cell": {"a": 8.895, "c": 13.179}, "sites": [["Tl", "2a", 0, 0, 0], ["Tl", "16i", 0.1382, 0.3445, 0.1602], ["Sm", "2b", 0, 0, 0.5], ["Te", "4e", 0, 0, 0.2626], ["Te", "8h", 0.1748, 0.6511, 0]], "relaxed_in": "r²SCAN+rVV10", "starting_structure": "a calculated one from the Materials Project"}, "values": {"energy_to_exchange_two_nearby_atoms_eV": 0.52}, "ground_state": {"method": "r²SCAN+rVV10", "program": "our DFT code", "energy_above_hull_meV_per_atom": 0, "magnetic_order_without_4f_moments": "none"}, "notes_on_the_results": {"notes": ["The cheapest pair that stays exchanged is Sm–Tl1 (6.59 Å), whose exchange takes 0.52 eV.", "The mean distance to the atoms that were nearest to each site goes from 3.17 to 3.40 Å with Tl on Sm's site (6 Te) and from 3.47 to 3.22 Å with Sm on Tl1's site (6 Te, which end at 3.11 to 3.27 Å).", "The crystal's gap in r²SCAN+rVV10 is 0.67 eV, and the swap leaves no level deep in it, and no free electrons or holes.", "A learned potential (PET-OMat) gave DFT its first guesses, and found no other low minimum by pushing the atoms around this pair, leaving aside any in which it goes back. Also relaxed: Sm–Tl1 (6.29 Å), 0.24 eV higher; Sm–Tl2 (4.09 Å), 0.54 eV higher; Sm–Te1 (7.18 Å) from a pushed guess, 5.70 eV higher; Sm–Te1 (7.18 Å) from its first guess, 6.44 eV higher. Te2–Tl2 (3.20 Å), Te2–Tl2 (3.46 Å), Te1–Tl2 (3.65 Å) and Sm–Te1 (3.13 Å) don't count, since on relaxing one of the two atoms goes back to its own site. Sm–Te1 (7.18 Å), which is much dearer, fails a check, so its own energy is unsure. Of the 34 atoms over 5.6 Å away, it moves 1 by more than the 0.5 Å that is allowed. The largest such move is Tl's 0.96 Å, so the supercell may be too small for it, or the crystal unstable. Further pairs were relaxed only with that potential, which puts Te2–Tl1 (3.47 Å), Te1–Tl1 (3.46 Å), Te1–Tl2 (3.57 Å) and 2 more higher, though it can misrank them.", "The remaining notes are on the crystal's structure and ground state.", "The ground state's band edges weren't searched for again with spin–orbit coupling, so its gap with that may be too wide."]}, "run_times": {"this_property": ["The learned potential PET-OMat, relaxations of a supercell with an antisite pair, 2 runs (64 atoms): 54 s (12 defect positions) and 60 s (1 defect position) on 16 vCPUs (AMD EPYC).", "Our DFT code, r²SCAN+rVV10 relaxation in a fixed cell, 12 runs (64 atoms, 4 k-points): from 25 s (5 steps) to 2.7 min (20 steps) on 16 vCPUs (AMD EPYC), summing to 16 min.", "Our DFT code, r²SCAN+rVV10 single point, 23 runs: from 10 s (16 atoms, 108 k-points) to 2.3 min (64 atoms, 3×3×3 k-mesh) on 16 vCPUs (AMD EPYC), summing to 19 min.", "Our DFT code, r²SCAN+rVV10 single point (16 atoms, 16 k-points): 9 s on 4 vCPUs (AMD EPYC).", "Together these used 10 vCPU-hours.", "Its runs, timed or not, include those on the perfect crystal."]}}